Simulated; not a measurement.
{"formula": "Na2BaNp2O7", "space_group": "I4/mmm", "property": "magnetic ordering temperature, exchange couplings and magnons", "method": {"name": "r²SCAN+U (U = 1 eV on Np) fit to collinear orders' energies, with a classical Monte Carlo", "program": "The DFT code and UppASD 6.0.2", "known_error": "Our tests had too few crystals with such spins to give its error."}, "notes": ["The couplings are from the energies of collinear orders, with the relaxed crystal held. 13 runs were made, in cells of up to 24 atoms. The k-meshes have 24 to 64 points. The order's distortion, which is averaged out of the structure, is left out of these runs too. It lowers the calculated order, so the model can understate that order's stability and its ordering temperature.", "The Curie–Weiss temperature is much rougher than an ordering temperature, and can have the wrong sign where couplings compete.", "With the same couplings, quantum spins S would have mean-field and Curie–Weiss temperatures (S + 1)/S times as large as these classical ones.", "With a U the couplings and magnons may still be too strong. Classical spins order too low, which can hide that in the temperature.", "The remaining notes are on the crystal's structure and ground state.", "The ground state's moments on neptunium are the spins alone, without the orbital moments that spin–orbit coupling brings. The real moments on neptunium, and their order, may be quite different, or they may vanish.", "With spin–orbit coupling a gap in r²SCAN+U is usually too narrow, so it needn't be nearer the real one than the gap without.", "r²SCAN+U can choose the wrong magnetic order, or give one to a crystal that really has none."], "caution": "Some of these results are doubtful; see the notes after them.", "values": {"neel_temperature_K": null}, "structure": {"cell": {"a": 4.377, "c": 19.587}, "sites": [["Na", "4d", 0, 0.5, 0.25], ["Ba", "2a", 0, 0, 0], ["Np", "4e", 0, 0, 0.3902], ["O", "2b", 0, 0, 0.5], ["O", "4e", 0, 0, 0.2887], ["O", "8g", 0, 0.5, 0.1001]], "relaxed_in": "r²SCAN+U (U = 1 eV on Np)", "starting_structure": "a calculated one from the Alexandria database"}, "ground_state": {"method": "r²SCAN+U", "program": "dft", "energy_above_hull_meV_per_atom": 50, "magnetic_order": "antiferromagnetic"}, "notes_on_the_results": {"notes": ["Because of the f moments of Np, none of the figures below is given as a value.", "They are fitted to E = −Σ J e·e over pairs of unit vectors, so a positive J favours parallel spins. There are 6 couplings, out to 7.5 Å, which take in those of longer bonds. The fit misses the energies by 0.01 meV per spin, where those energies span 16 meV per spin. The spins are Np 2.0 μB, by the orders' net moments. Spin–orbit coupling is left out, and the functional describes the f moments of Np badly, so what follows may be far from the truth.", "The chief couplings in meV, each with the first atom's number of such neighbours and how their spins lie: Np–Np −11.7 (1 at 4.30 Å, opposed), +1.2 (4 at 4.38 Å, parallel), +0.20 (4 at 6.14 Å, opposed), +0.04 (4 at 6.19 Å, parallel), +0.04 (4 at 6.30 Å, parallel), +0.04 (4 at 7.54 Å, opposed).", "All of one atom's couplings add up to: Np +15.7 meV. In such a sum each counts as positive where it favours this order. In the model, parallel spins lie 11 meV per spin above this order, with the structure held.", "In the model this order is stable against every small turn, so no spiral, canting or other order lies lower.", "In a classical Monte Carlo (UppASD) it orders at 18 K, against 61 K in mean field. The Curie–Weiss temperature is −22 K for these classical spins.", "Magnons, by UppASD's linear spin-wave theory without anisotropy: their band is 16 meV wide, and long waves travel at 3.1 km/s in the fastest direction and 2.0 in the slowest.", "The remaining notes are on the crystal's structure and ground state.", "An order of the f orbitals strains the crystal by up to 0.4% and shifts atoms by up to 0.03 Å, which is averaged out in the structure that is given."]}, "run_times": {"this_property": ["r²SCAN+U single point, 9 runs (spin-polarised): from 2.0 min (12 atoms, 64 k-points) to 5.9 min (24 atoms, 24 k-points) on 4 vCPUs (Intel Xeon), summing to 35 min.", "r²SCAN+U single point, 4 runs (24 atoms, 36 k-points, spin-polarised): 51 to 94 s each on 16 vCPUs (Intel Xeon), summing to 5.0 min.", "UppASD, classical Heisenberg Monte Carlo temperature scan with the model's ground state and spin waves (4 spins and 42 couplings per cell, supercells of some thousands of spins): 48 s on 16 vCPUs (AMD EPYC).", "Together these used 3.8 vCPU-hours."]}}